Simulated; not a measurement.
{"formula": "Sr2ScNbO6", "space_group": "C2/m", "property": "refractive index and optical absorption", "method": {"name": "r²SCAN by independent particles, moved to HSE06's gap, without excitons, local fields, phonons or spin–orbit coupling", "program": "dft", "known_error": "In our tests on 54 crystals with direct gaps over 1.2 eV, it missed the refractive index measured below the gap by 3% on average, while Abbe numbers were about a quarter too high, and absorption near the edge was often only half the measured."}, "notes": ["The onsets share the error of HSE06's gap. In our tests on 35 oxides of early transition metals to which it gave over 4 eV, HSE06's gap was always wider than the measured one, mostly an edge of absorption, by 1.0 eV on average.", "Coordinates of k are in the reciprocal axes of the conventional cell.", "The remaining notes are on the crystal's structure and ground state.", "In a wide-gap oxide of Ti, V, Nb, Ta, Mo or W, the gap in r²SCAN is typically 0 to 15% below the measured edge of absorption, by our tests."], "values": {"refractive_index_at_long_wavelengths": 2.06, "electronic_permittivity": 4.24, "refractive_index_at_589_nm": 2.11, "refractive_index_at_589_nm_by_polarisation": {"along b": 2.1, "perpendicular to the bc plane": 2.11, "along c": 2.12}, "birefringence_at_long_wavelengths": 0.016, "birefringence_at_589_nm": 0.016, "abbe_number": 29, "onset_of_direct_absorption_at_1_per_μm_eV": 4.77, "onset_above_band_gap_eV": 0.27, "onset_of_direct_absorption_at_10_per_μm_eV": 5.01, "direct_absorption_at_589_nm_per_μm": 0, "efficiency_of_an_ideal_solar_cell_0.5_μm_thick_by_direct_absorption_percent": 0.0}, "structure": {"cell": {"a": 9.852, "b": 5.699, "c": 5.731, "beta": 125.46}, "sites": [["Sr", "4i", 0.2498, 0, 0.7438], ["Sc", "2a", 0, 0, 0], ["Nb", "2d", 0, 0.5, 0.5], ["O", "4i", 0.2569, 0, 0.1907], ["O", "8j", 0.0355, 0.2555, 0.2926]], "relaxed_in": "r²SCAN", "starting_structure": "a calculated one from the Open Quantum Materials Database"}, "ground_state": {"method": "r²SCAN", "program": "dft", "energy_above_hull_meV_per_atom": 0, "magnetic_order": "none"}, "notes_on_the_results": {"notes": ["Every transition is moved up by 1.04 eV, which makes the least direct gap 4.57 eV, as in HSE06. The band gap in HSE06 is 4.50 eV, and without phonons nothing is absorbed between the two.", "The transition across r²SCAN's least direct gap, at a point near k = (0.36, 0, 0), is forbidden or nearly so: its Kane energy 2|p|²/m is under 0.01 eV. The first transition at that point whose mean Kane energy is 1 eV or more lies 1.08 eV higher.", "Some polarisation reaches 1 per μm at 4.73 eV, and at 4.82 eV all of them do, a spread of 0.09 eV. The first polarisation lies along b and the last perpendicular to the bc plane, 90° apart.", "Up to 12 eV, the mean ε₂, smoothed, has peaks of 6.4 at 6.2 eV, 5.2 at 7.7 eV and 5.9 at 9.7 eV."]}, "run_times": {"this_property": ["HSE06 single point with band energies (10 atoms, 48 k-points, bands at 4 k-points): 13 s on 16 vCPUs (AMD EPYC).", "r²SCAN single point with independent-particle optics, 2 runs (10 atoms, 5×5×5 k-mesh): 8 s (1 k-point for the optics, 38 empty bands) and 5.7 min (50 empty bands) on 4 vCPUs (AMD EPYC).", "Together these used 27 vCPU-minutes."]}}